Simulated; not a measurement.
{"formula": "Fr2AlF6", "space_group": "Fm-3m", "property": "electric field gradients and quadrupole couplings", "method": {"name": "r²SCAN", "program": "dft", "known_error": "In our tests on 74 crystals, none a known magnet or with a U, 83 quadrupole couplings lay typically 10% from the measured ones, but small ones can be far off, and in four salts with nearly degenerate d orbitals Fe's Mössbauer splittings were mostly 1.6 to 3 times too large."}, "notes": ["The gradients are for atoms at rest. Vzz is the tensor's principal value of largest size.", "We haven't compared a gradient at Fr with measurement, so the known error doesn't cover it.", "The gradients are those of the magnetic state, whose order, uneven filling of the orbitals or slight distortion can give a site a gradient or an asymmetry that the structure's symmetry forbids. Where it makes a site's atoms differ, the largest is given.", "The values leave out spin–orbit coupling.", "The remaining notes are on the crystal's structure and ground state.", "Nearly all the compounds of Fr from which the hull is built are copies of like elements' compounds, so a missing competing phase is likelier than usual.", "By the formula's charges, its anions' p bands have holes, which r²SCAN tends to spread too far. A real crystal would probably trap those, on single anions or between two, and so have a wider gap.", "With spin–orbit coupling a gap in r²SCAN is usually too narrow, so it needn't be nearer the real one than the gap without.", "r²SCAN can choose the wrong magnetic order, or give one to a crystal that really has none."], "caution": "The crystal's structure or ground state is in some doubt; see the notes after the results.", "structure": {"cell": {"a": 9.153}, "sites": [["Fr", "8c", 0.25, 0.25, 0.25], ["Al", "4a", 0, 0, 0], ["F", "24e", 0.1965, 0, 0]], "relaxed_in": "r²SCAN", "starting_structure": "a guess, made by putting other elements into another crystal's structure, with its cell estimated from like compounds, by learned potentials and a fit to DFT's volumes"}, "values": {"sites": {"Fr": {"Vzz_1e21_V_per_m2": -3.96, "asymmetry": 0.0}, "Al": {"Vzz_1e21_V_per_m2": 0.0}, "F": {"Vzz_1e21_V_per_m2": -7.48, "asymmetry": 0.73, "Vzz_axis": "along ⟨110⟩"}}}, "ground_state": {"method": "r²SCAN", "program": "dft", "energy_above_hull_meV_per_atom": 40, "magnetic_order": "antiferromagnetic"}, "notes_on_the_results": {"notes": ["By Löwdin's projections, F's p orbital along the axis of Vzz holds 1.95 electrons, and the two across it 1.84 each on average. These counts move charge from anions to cations, so they compare only between sites with like neighbours, and to about 0.03 electron. In our tests an imbalance of under 0.2 electron followed the gradient poorly.", "The remaining notes are on the crystal's structure and ground state.", "In its magnetic order, a distortion strains the crystal by up to 0.2%, which is averaged out in the structure that is given."]}, "run_times": {"this_property": ["r²SCAN single point with electric field gradients (18 atoms, 108 k-points, spin-polarised): 73 s on 4 vCPUs (Intel Xeon).", "r²SCAN single point (18 atoms, 108 k-points, spin-polarised): 2.5 min on 4 vCPUs (Intel Xeon).", "Together these used 15 vCPU-minutes."]}}